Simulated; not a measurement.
{"material": "amorphous SiO₂", "defect": "interstitial Fe", "method": "These results are calculated by density functional theory, in the hybrid HSE06 unless a key names another functional. The film is modelled by 6 periodic cells, with no surface, which were chosen from 12 for a low energy, a wide gap and few dangling bonds. First the learned potential PET-MAD-S 1.6 quenched them from the melt at about 80 K/ps, with springs to keep hot anions from pairing. r²SCAN then aged each by keeping whichever of over 100 local disturbances lowered it, and r²SCAN+rVV10 relaxed it to zero stress. Plain r²SCAN then relaxed its atoms once more. Each site is a random hollow of a cell. The film only relaxes about the defect, and isn't melted or annealed with it, so an impurity that was there during growth may be bonded otherwise. The search can move the defect by a bond or more, and to another place at each charge. Our plane-wave PAW DFT code relaxed each charge at fixed volume and spin, first in r²SCAN (500 eV) from distorted starts and from the neighbouring charges' structures, and then in HSE06 (450 eV) from the best of those, at the k-point (¼, ¼, ¼), with Γ too for the band edges. Spin–orbit coupling and zero-point motion are left out. Charged cells have Kumagai and Oba's correction, and vertical levels that of Gake et al., both in our own code, with the film's dielectric constants from perturbation theory in r²SCAN, at Γ in one to three of its cells.", "known_error": "In our tests, mostly on vacancies, H and main-group guests in oxides and nitrides, a site's thermodynamic level in HSE06 moved by 0.05 eV in VASP at the same structures (root mean square), by 0.2 in a cell four times as large, and by 0.2 with 60% more starts, which moved a mean of six sites by 0.1. Most hardly moved, and a few by 1 eV or more. Those starts moved HSE06's vertical levels by 0.4 eV, and formation energies in both HSE06 and r²SCAN by 0.2, apart from two sites in Si₃N₄. Where we compared them, HSE06's gaps of such cells lay from about 1.5 eV under measured ones (SiO₂ and AlN) to about 1 over (Nb₂O₅), so whether a level near an edge is in a real film's gap isn't settled.", "check_against_measurements": "In HSE06, eleven vertical levels in amorphous oxides were 0.9 eV from measured absorption, photoemission and detrapping energies (root mean square), which misses our bar of 0.6, though an absorption also has the attraction that these leave out. The error in a change was 1.2 eV, against 2.1 for predicting none. HSE06's thermodynamic levels in two silicate glasses failed against redox potentials in melts: under 80% of pairs were in order, and changes were worse than predicting none. A melt compensates each charge and these cells don't, and the errors follow the defect's charge, by about 1 eV for each unit.", "warnings": ["Some of these results are doubtful; see the notes after them."], "definitions": "A level is the Fermi level at which two relaxed charges are equal in energy, whatever barrier lies between them. A vertical level keeps the atoms of its first charge, and has no attraction between electron and hole. Each method's edges are its own highest filled and lowest empty levels of the same cell with nothing added. They can be tail states, and they and the film's own traps can lie on the miscoordinated atoms that a fast quench leaves. U is the level at which a charge gains an electron less that at which it loses one. It is given only at sites where every carrier is on or beside the defect, and the spin on the Fe changes in both steps with no bond between anions made or broken, so its mean needn't be the difference of the mean levels. A carrier counts as spread if under about half of it lies in a sphere of 15 atoms' volume. So small a cell can't hold a shallow, hydrogen-like state. A state with no unpaired electron is spin-restricted. Each method has its own state of each charge, which is the lowest that it found, except that one with a spread carrier has to be 0.7 eV lower to count, and one with a carrier trapped elsewhere 0.5 eV. Charges that weren't tried can be lower, as the film itself can trap further carriers. A bond is any contact within 0.45 Å of the covalent radii's sum that no third atom bridges at over 80°. Formation energies have the Fermi level at the method's own valence edge, and exchange atoms with bcc Fe. They leave out what the glass itself gained, where undoing the defect shows a gain. If the Fe held all the change, its formal valence would be the charge. An atom's spin or share is that in its Voronoi cell.", "charges_tried": ["+2", "+1", "0"], "charges_left_out_as_too_large_for_the_cell": ["+4", "+3"], "site": "3 of 6", "place_angstrom": [9.82, 5.08, 11.36], "the_host_cells_atoms_by_number_of_bonds_in_r2scan": {"O": {"2": 72}, "Si": {"4": 36}}, "structure_before_relaxing_made_from_the_r2scan_host": {"lattice_angstrom": [[11.573, 0.278, -0.173], [0.278, 11.647, -0.398], [-0.173, -0.398, 12.012]], "positions_angstrom": {"O1": [11.55, 1.8, 0.83], "O2": [6.22, 11.76, 7.34], "O3": [9.06, 4.94, 7.55], "O4": [9.46, 1.67, 4.5], "O5": [2.82, 9.29, 10.07], "O6": [7.83, 0.16, 9.58], "O7": [5.97, 9.45, 3.18], "O8": [5.04, 8.09, 9.3], "O9": [9.36, 8.62, 0.98], "O10": [10.92, 0.62, 6.37], "O11": [7.13, 5.08, 9.16], "O12": [0.29, 8.32, 0.13], "O13": [6.18, 2.17, 6.28], "O14": [11.46, 4.52, 8.47], "O15": [6.84, 6.25, 6.73], "O16": [9.42, 6.23, 2.07], "O17": [9.95, 2.42, 8.13], "O18": [7.97, 3.73, 5.26], "O19": [4.25, 6.67, 6.3], "O20": [4.4, 7.66, 2.12], "O21": [3.64, 11.32, 11.55], "O22": [7.16, 9.54, 8.37], "O23": [1.06, 10.72, 11.32], "O24": [9.03, 8.34, 3.58], "O25": [0.81, 1.28, 8.5], "O26": [10.84, 4.31, 1.14], "O27": [2.21, 3.88, 9.85], "O28": [11.27, 8.5, 5.04], "O29": [9.69, 3.98, 3.41], "O30": [7.28, 8.12, 10.61], "O31": [9.84, 0.25, 11.17], "O32": [7.1, 7.46, 2.0], "O33": [9.38, 9.54, 9.69], "O34": [6.67, 11.41, 4.75], "O35": [1.03, 6.26, 1.43], "O36": [5.77, 2.05, 1.22], "O37": [2.91, 9.65, 0.79], "O38": [0.55, 5.64, 10.83], "O39": [10.62, 11.47, 8.32], "O40": [3.7, 2.53, 2.79], "O41": [3.81, 9.52, 7.5], "O42": [4.88, 0.26, 3.14], "O43": [10.87, 10.9, 0.81], "O44": [11.3, 9.16, 2.58], "O45": [2.97, 0.24, 9.46], "O46": [2.83, 4.79, 7.46], "O47": [3.2, 2.32, 7.94], "O48": [2.83, 7.27, -0.07], "O49": [8.33, 0.5, 6.56], "O50": [5.54, 6.06, 10.92], "O51": [5.14, 8.74, -0.09], "O52": [2.07, 9.24, 5.57], "O53": [10.55, 3.68, 5.95], "O54": [6.18, 2.53, 3.71], "O55": [4.28, 10.4, 4.9], "O56": [2.76, 7.27, 8.41], "O57": [4.34, 1.89, 10.96], "O58": [8.51, 7.28, 8.47], "O59": [1.81, 7.33, 3.75], "O60": [1.57, 6.69, 6.22], "O61": [5.64, 11.17, 9.85], "O62": [9.91, 10.68, 4.3], "O63": [0.06, 3.0, 11.02], "O64": [4.72, 4.18, 9.17], "O65": [2.75, 4.99, 2.92], "O66": [5.87, 7.0, 4.3], "O67": [11.7, 5.56, 3.37], "O68": [1.82, 3.33, 1.11], "O69": [5.49, 4.56, 5.28], "O70": [2.43, 0.01, 6.89], "O71": [6.23, 3.59, 11.29], "O72": [4.28, 4.17, 0.85], "Si73": [10.28, 3.91, 7.55], "Si74": [9.55, 11.15, 9.48], "Si75": [2.54, 10.13, 11.44], "Si76": [1.23, 6.99, 0.02], "Si77": [10.85, 9.31, 1.02], "Si78": [2.36, 0.97, 8.18], "Si79": [3.82, 8.29, 0.74], "Si80": [5.73, 7.65, 10.69], "Si81": [1.28, 7.89, 5.18], "Si82": [9.57, 0.42, 5.51], "Si83": [10.37, 9.19, 3.91], "Si84": [8.11, 8.6, 9.3], "Si85": [7.85, 5.89, 7.96], "Si86": [3.59, 8.6, 8.82], "Si87": [5.63, 6.13, 5.65], "Si88": [6.75, 11.07, 8.69], "Si89": [8.7, 7.67, 2.13], "Si90": [5.91, 4.7, 10.13], "Si91": [0.65, 4.19, 10.08], "Si92": [2.87, 6.34, 7.09], "Si93": [5.47, 10.8, 3.89], "Si94": [10.89, 1.11, 7.92], "Si95": [5.82, 7.87, 2.92], "Si96": [3.24, 10.19, 6.12], "Si97": [6.72, 0.65, 6.44], "Si98": [4.03, 0.35, 10.66], "Si99": [0.32, 3.05, 0.6], "Si100": [9.45, 3.27, 4.8], "Si101": [10.43, 5.05, 2.49], "Si102": [5.29, 3.13, 0.09], "Si103": [1.47, 5.98, 2.95], "Si104": [3.26, 3.78, 8.63], "Si105": [3.12, 3.77, 1.92], "Si106": [5.14, 1.8, 2.71], "Si107": [6.44, 3.27, 5.12], "Si108": [11.2, 0.36, 0.21], "Fe109": [9.82, 5.08, 11.36]}}, "gap_in_hse06_ev": 7.48, "gap_in_r2scan_ev": 6.37, "levels": [{"charges": "+2/+1", "above_valence_edge_in_hse06_ev": 2.94, "below_conduction_edge_in_hse06_ev": 4.54, "above_valence_edge_in_r2scan_ev": 1.87}, {"charges": "+1/0", "above_valence_edge_in_hse06_ev": 4.35, "below_conduction_edge_in_hse06_ev": 3.13, "above_valence_edge_in_r2scan_ev": 3.61}], "vertical_levels": [{"from_charge": "+2", "to_charge": "+1", "above_valence_edge_in_hse06_ev": 3.85, "below_conduction_edge_in_hse06_ev": 3.63}, {"from_charge": "+1", "to_charge": "+2", "above_valence_edge_in_hse06_ev": 1.92, "below_conduction_edge_in_hse06_ev": 5.56}, {"from_charge": "+1", "to_charge": "0", "above_valence_edge_in_hse06_ev": 6.98, "below_conduction_edge_in_hse06_ev": 0.5}, {"from_charge": "0", "to_charge": "+1", "above_valence_edge_in_hse06_ev": 1.11, "below_conduction_edge_in_hse06_ev": 6.37}], "u_by_charge_in_hse06_ev": {"+1": 1.41}, "states_in_hse06": [{"charge": "+2", "unpaired_electrons": 4, "carriers": "on or beside the defect", "lowest_of_the_charges_tried_at_fermi_levels": "below 2.94 eV", "formation_energy_in_r2scan_ev": -1.93, "correction_included_in_hse06_ev": 1.98, "bonds_of_the_added_Fe": "O at 2.05, O at 2.09, O at 2.14, O at 2.21 Å", "atoms_with_most_spin": [{"atom": "Fe109", "spin": 3.79}], "unpaired_electrons_tried_in_either_method": [0, 2, 4], "starts": {"HSE06": 1, "r²SCAN": 16}, "largest_force_ev_per_angstrom": 0.018, "relaxed_positions_of_atoms_that_moved_over_0.15_angstrom": {"O1": [11.41, 1.84, 0.77], "O3": [8.95, 4.83, 7.55], "O8": [5.03, 7.94, 9.39], "O13": [6.31, 2.22, 6.36], "O16": [9.04, 6.05, 1.87], "O18": [7.91, 3.8, 5.07], "O24": [9.1, 8.2, 3.59], "O25": [0.9, 1.27, 8.36], "O26": [10.75, 4.37, 0.99], "O29": [9.68, 3.89, 3.28], "O33": [9.46, 9.5, 9.54], "O40": [3.52, 2.42, 2.74], "O50": [5.88, 6.12, 11.16], "O54": [5.95, 2.54, 3.8], "O55": [4.37, 10.24, 4.92], "O57": [4.54, 1.92, 10.95], "O63": [-0.06, 3.04, 10.93], "O64": [4.61, 4.26, 9.47], "O65": [2.51, 4.85, 2.99], "O67": [11.44, 5.78, 3.2], "O70": [2.62, 0.01, 6.88], "O71": [6.24, 3.78, 11.59], "Si80": [5.83, 7.76, 10.76], "Si101": [10.29, 5.02, 2.37], "Si105": [2.95, 3.7, 1.94], "Si106": [5.0, 1.75, 2.78], "Fe109": [6.97, 5.32, 12.82]}}, {"charge": "+1", "unpaired_electrons": 3, "carriers": "on or beside the defect", "lowest_of_the_charges_tried_at_fermi_levels": "above 2.94 eV and below 4.35 eV", "formation_energy_in_r2scan_ev": -0.05, "correction_included_in_hse06_ev": 0.57, "bonds_of_the_added_Fe": "O at 2.06, O at 2.18, O at 2.19 Å", "atoms_with_most_spin": [{"atom": "Fe109", "spin": 2.96}], "other_minima": [{"uncorrected_energy_over_this_in_hse06_ev": 0.63, "unpaired_electrons": 5}], "unpaired_electrons_tried_in_either_method": [1, 3, 5], "starts": {"HSE06": 3, "r²SCAN": 22}, "largest_force_ev_per_angstrom": 0.037, "relaxed_positions_of_atoms_that_moved_over_0.15_angstrom": {"O16": [9.28, 6.13, 2.1], "O18": [7.97, 3.82, 5.14], "O29": [9.79, 3.86, 3.36], "O57": [4.48, 1.89, 10.92], "O71": [6.19, 3.74, 11.43], "Fe109": [6.6, 5.41, 12.78]}}, {"charge": "0", "unpaired_electrons": 4, "carriers": "on or beside the defect", "lowest_of_the_charges_tried_at_fermi_levels": "above 4.35 eV", "formation_energy_in_r2scan_ev": 3.56, "bonds_of_the_added_Fe": "O at 1.80, Si at 2.38 Å", "atoms_with_most_spin": [{"atom": "Fe109", "spin": 3.82}, {"atom": "O71", "spin": 0.15, "from_the_added_atom_angstrom": 1.8, "bonds": "Si at 1.59, Fe at 1.80 Å"}], "unpaired_electrons_tried_in_either_method": [0, 2, 4], "starts": {"HSE06": 1, "r²SCAN": 22}, "largest_force_ev_per_angstrom": 0.033, "relaxed_positions_of_atoms_that_moved_over_0.15_angstrom": {"O3": [8.83, 4.86, 7.62], "O11": [6.52, 5.68, 8.46], "O13": [6.38, 2.21, 6.42], "O14": [11.31, 4.61, 8.43], "O15": [7.17, 6.55, 6.21], "O16": [9.29, 6.15, 2.08], "O18": [7.85, 3.72, 4.92], "O19": [4.42, 6.82, 6.36], "O27": [2.14, 3.94, 9.67], "O29": [9.8, 3.84, 3.31], "O36": [5.41, 1.54, 1.61], "O40": [3.25, 2.37, 2.94], "O41": [3.64, 9.5, 7.66], "O42": [4.37, 0.12, 3.59], "O45": [3.06, 0.42, 9.51], "O46": [3.05, 4.82, 7.36], "O50": [5.66, 5.96, 10.84], "O53": [10.35, 3.73, 5.93], "O54": [5.65, 2.49, 3.97], "O55": [4.44, 10.08, 5.23], "O57": [4.61, 1.83, 11.19], "O58": [8.62, 7.35, 8.3], "O60": [1.72, 6.72, 6.21], "O64": [4.72, 4.01, 9.27], "O66": [5.74, 6.89, 4.1], "O69": [5.51, 4.62, 5.5], "O71": [7.22, 3.89, 10.27], "O72": [4.38, 3.92, 1.17], "Si85": [7.82, 6.11, 7.63], "Si90": [6.04, 4.82, 9.73], "Si92": [3.03, 6.38, 7.09], "Si93": [5.4, 10.67, 4.1], "Si102": [5.46, 2.81, 0.57], "Si105": [3.02, 3.68, 2.02], "Si106": [4.67, 1.6, 3.05], "Fe109": [7.42, 3.25, 11.95]}}], "notes_on_the_results": {"warnings": ["HSE06 often shares a hole between two O in silica, as at five of our six sites of Al there, where spin resonance finds it on one."]}}